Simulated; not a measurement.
{"material": "amorphous SiO₂/largely crystalline HfO₂ with an oxide layer of 75% Ba and 25% Ga", "family": "dipole layers between amorphous silica and largely crystalline hafnia", "design": {"dopant": "Ba", "codopant": "Ga", "share": 25}, "added_cations_1e14_per_cm2": {"Ba": 5.44, "Ga": 1.81}, "method": "Learned potentials made this structure. NEP89 quenched the two films, and PET-MAD relaxed them, and then, with every mass set to 25 u, melted the middle of the stack at 5000 K, held it at 3200 K for 4.5 ps, cooled it to 1400 K in 9 ps and then to 100 K, and relaxed it. r²SCAN at 500 eV (PAW, Γ point, dipole correction) then relaxed it for up to 12 steps, towards 0.12 eV/Å. Atoms tagged 0 stayed where the potentials put them, and those tagged 2 moved as one body. The undoped stacks' and crystalline oxides' values were calculated beforehand in the DFT code, with the same PAW files. A threshold shift is the vacuum step of a blank, which is the same stack with a layer of HfO₂, less this stack's.", "check_against_measurements": "This method missed its check: for six elements, differences between mean shifts were 0.32 V off, where 0.25 was allowed and predicting no change gives 0.44. That supports a large change's direction, and not its size. The other quantities are unchecked. No measured shift was compared for Ba. No measured shift was compared for Ga.", "limits": "There is no silicon channel, gate metal or fixed charge, and the layer was put at the interface by hand. The potentials have no explicit long-range electrostatics. PET-MAD's energies favour large dipoles more than r²SCAN's do, so it probably exaggerates differences between layers. The slab's free faces can set its gap. The melt's height is fixed by an assumed volume for each oxide, which the added thickness mostly repeats.", "note": "This is one small glass. Its step scatters from glass to glass by 0.6 to 1.2 V, depending on the layer, so only the mean of many is a prediction. A state's shares are as the DFT code divides it among the atoms, and another division would give other shares.", "zero_of_the_shifts": "The blank only adds HfO₂ to HfO₂, which should shift nothing, yet its vacuum step lies 0.26 ± 0.05 V from that of the stack with no layer, for an unknown cause. So the zero of these shifts is unsure by about that much, and those from the blank were mostly more negative than the measured ones.", "threshold_shift_of_all_cells_V": {"mean": -0.986, "standard_error": 0.088, "cells": 128, "mean_from_the_stack_with_no_layer": -0.721}, "r2SCAN": {"vacuum_step_hafnia_less_silica_eV": 0.836, "slab_gap_eV": 3.097, "highest_filled_state_shares": {"O": 0.93, "Si": 0.0, "Hf": 0.04, "Ba": 0.03, "Ga": 0.0}, "lowest_empty_state_shares": {"O": 0.66, "Si": 0.3, "Hf": 0.0, "Ba": 0.03, "Ga": 0.0}, "threshold_shift_V": -2.385, "largest_force_left_eV_per_angstrom": 0.092, "dopants": {"Ba": {"effective_coordination_number": 5.23, "oxygen_bond_angstrom": 2.679, "share_of_its_oxygens_on_Si": 0.42, "share_of_its_oxygens_on_Hf": 0.58}, "Ga": {"effective_coordination_number": 4.41, "oxygen_bond_angstrom": 1.909, "share_of_its_oxygens_on_Si": 0.12, "share_of_its_oxygens_on_Hf": 0.75}}, "Si_O_Si_bridges": 45, "oxygens_on_one_Si": 6, "O_O_bonds": 0}, "structure_from_the_learned_potentials": {"cell_angstrom": [10.5, 10.5, 30.0], "elements": "O O Si O O O O O O O Si O O O Si Si O O Si Si O O Si Si O O Si O Si Si O Si Si Si Si Si O Si Si O Si O Si O O O O O Si O O O O O O Si O O O O O O O Si O O Si O O O O O Hf O O Hf O O O O O Hf Hf Hf O Hf O O O O Hf O O O Hf O O Hf Hf O O O O O O O Hf O O O Hf Hf Hf O O O O O O O O Hf O O O Hf Hf Hf O Hf O Hf O O Hf O O O O Hf Hf Hf O O O O Ba O O Ba Ba O O Ba Ba O Ga Ba Ga O O", "tags": "01011101001011010000100101111100011100000000010100001111011111011111100021121221221111222221221111221121121221112112212122112112122221121122122111111111111111111", "positions_angstrom": [[8.918, 8.432, 8.627], [3.142, 0.492, 12.27], [9.775, 1.052, 7.394], [8.011, 10.212, 10.409], [9.28, 7.623, 10.95], [5.6, 0.709, 11.287], [4.837, 8.443, 8.225], [9.348, 6.747, 13.354], [6.283, 1.078, 8.841], [0.777, 1.049, 6.806], [6.235, 8.082, 12.151], [5.702, 6.305, 5.797], [0.67, 0.352, 11.36], [4.764, 6.468, 10.173], [7.134, 6.383, 6.669], [1.534, 0.186, 12.763], [3.78, 4.45, 5.542], [2.109, 9.531, 5.682], [1.842, 8.138, 6.523], [5.511, 2.351, 8.196], [7.4, 8.598, 13.134], [2.535, 3.349, 7.496], [4.111, 5.93, 6.193], [8.824, 3.498, 10.669], [6.579, 3.515, 7.973], [9.041, 8.882, 15.216], [0.442, 1.45, 10.203], [3.3, 5.57, 12.181], [8.371, 7.808, 14.255], [8.281, 8.598, 10.108], [4.159, 5.885, 7.817], [8.142, 3.76, 7.695], [2.794, 3.078, 9.065], [1.134, 3.015, 14.238], [1.916, 4.87, 11.619], [9.686, 6.323, 11.823], [8.94, 2.442, 7.094], [2.239, 0.499, 6.38], [9.228, 8.556, 7.037], [8.087, 7.658, 6.267], [5.133, 6.892, 8.66], [8.111, 5.044, 6.67], [3.501, 2.99, 6.231], [4.367, 2.756, 9.264], [4.866, 2.257, 6.721], [10.252, 2.773, 10.871], [2.849, 6.98, 5.874], [5.562, 4.241, 11.698], [3.508, 9.333, 8.555], [3.264, 0.193, 7.661], [6.653, 6.576, 8.212], [2.259, 8.384, 8.092], [6.8, 8.066, 10.607], [0.725, 5.96, 11.47], [1.464, 3.86, 12.815], [4.291, 10.205, 11.451], [0.204, 7.961, 6.58], [2.352, 4.233, 10.171], [7.672, 2.322, 10.904], [5.719, 6.606, 12.598], [4.882, 8.963, 12.272], [1.156, 1.461, 13.729], [8.663, 4.085, 9.206], [6.947, 0.943, 10.345], [3.588, 9.744, 10.091], [8.837, 4.862, 11.618], [4.85, 5.636, 11.563], [1.871, 1.832, 9.551], [10.294, 3.426, 15.039], [9.102, 10.183, 6.785], [2.8, 1.732, 5.449], [9.939, 0.973, 9.014], [10.397, 7.993, 24.124], [5.155, 10.44, 20.952], [5.22, 2.487, 17.724], [6.897, 2.745, 24.127], [1.546, 4.868, 20.641], [1.65, 4.038, 24.499], [3.397, 1.27, 22.737], [3.586, 10.373, 18.9], [10.396, 9.244, 22.541], [3.397, 2.744, 24.125], [3.75, 2.141, 16.328], [10.383, 8.737, 20.36], [10.489, 10.141, 18.809], [6.917, 9.049, 20.314], [8.647, 1.599, 24.551], [3.397, 6.52, 22.739], [6.898, 6.52, 22.739], [8.646, 9.288, 24.499], [8.648, 5.407, 23.026], [4.587, 0.784, 15.324], [10.398, 6.522, 22.735], [1.646, 1.597, 24.549], [1.712, 0.909, 19.073], [6.61, 4.974, 18.74], [5.341, 2.799, 20.59], [10.202, 4.002, 20.176], [3.397, 7.994, 24.126], [5.147, 1.598, 24.55], [1.74, 10.351, 20.86], [7.436, 6.843, 15.105], [10.397, 1.271, 22.738], [10.146, 4.343, 18.195], [1.743, 6.854, 16.768], [5.148, 6.848, 24.551], [5.171, 6.595, 18.895], [6.896, 9.243, 22.542], [10.396, 3.995, 22.544], [8.536, 7.941, 20.408], [5.032, 1.25, 19.407], [8.925, 1.057, 19.174], [6.898, 7.992, 24.126], [3.492, 7.757, 18.679], [8.667, 5.147, 20.898], [5.143, 4.038, 24.499], [8.644, 4.04, 24.501], [9.029, 1.546, 17.22], [6.897, 1.27, 22.739], [5.129, 5.315, 20.866], [8.65, 6.847, 24.551], [5.147, 0.157, 23.026], [6.892, 0.302, 18.937], [0.22, 2.099, 19.771], [3.397, 3.994, 22.541], [3.506, 4.045, 20.422], [6.914, 4.103, 20.479], [1.646, 0.158, 23.024], [3.446, 5.156, 18.791], [5.147, 5.408, 23.027], [5.146, 9.288, 24.499], [8.646, 0.159, 23.026], [6.897, 3.993, 22.543], [1.772, 7.783, 20.55], [3.449, 8.962, 20.426], [1.645, 9.288, 24.497], [6.542, 8.099, 18.45], [8.306, 2.79, 19.938], [3.397, 9.242, 22.542], [10.397, 2.744, 24.127], [1.851, 6.579, 18.702], [1.646, 5.408, 23.027], [1.646, 6.847, 24.551], [0.033, 7.411, 18.816], [5.279, 5.988, 16.929], [3.074, 2.302, 19.618], [3.47, 5.985, 15.256], [2.093, 1.249, 17.108], [8.69, 10.426, 20.878], [7.401, 4.639, 13.987], [6.707, 10.002, 16.393], [5.076, 3.703, 15.391], [7.812, 4.1, 16.397], [8.512, 6.553, 17.603], [0.92, 9.363, 16.049], [2.501, 3.283, 15.073], [6.022, 4.219, 16.989], [4.44, 2.573, 13.14], [9.429, 3.278, 16.77], [1.429, 9.342, 13.537], [5.209, 7.915, 20.615]]}, "structure_after_r2SCAN": {"cell_angstrom": [10.5, 10.5, 30.0], "elements": "O O Si O O O O O O O Si O O O Si Si O O Si Si O O Si Si O O Si O Si Si O Si Si Si Si Si O Si Si O Si O Si O O O O O Si O O O O O O Si O O O O O O O Si O O Si O O O O O Hf O O Hf O O O O O Hf Hf Hf O Hf O O O O Hf O O O Hf O O Hf Hf O O O O O O O Hf O O O Hf Hf Hf O O O O O O O O Hf O O O Hf Hf Hf O Hf O Hf O O Hf O O O O Hf Hf Hf O O O O Ba O O Ba Ba O O Ba Ba O Ga Ba Ga O O", "tags": "01011101001011010000100101111100011100000000010100001111011111011111100021121221221111222221221111221121121221112112212122112112122221121122122111111111111111111", "positions_angstrom": [[8.918, 8.432, 8.627], [3.191, 0.481, 12.244], [9.775, 1.052, 7.394], [8.037, 10.2, 10.399], [9.365, 7.616, 10.915], [5.64, 0.677, 11.27], [4.837, 8.443, 8.225], [9.493, 6.758, 13.321], [6.283, 1.078, 8.841], [0.777, 1.049, 6.806], [6.309, 8.056, 12.159], [5.702, 6.305, 5.797], [0.713, 0.302, 11.318], [4.767, 6.513, 10.172], [7.134, 6.383, 6.669], [1.592, 0.135, 12.722], [3.78, 4.45, 5.542], [2.109, 9.531, 5.682], [1.842, 8.138, 6.523], [5.511, 2.351, 8.196], [7.497, 8.572, 13.108], [2.535, 3.349, 7.496], [4.111, 5.93, 6.193], [8.85, 3.496, 10.668], [6.579, 3.515, 7.973], [9.159, 8.86, 15.176], [0.458, 1.427, 10.205], [3.411, 5.484, 12.148], [8.489, 7.781, 14.224], [8.327, 8.587, 10.124], [4.159, 5.885, 7.817], [8.142, 3.76, 7.695], [2.794, 3.078, 9.065], [1.269, 2.962, 14.159], [1.998, 4.85, 11.59], [9.795, 6.328, 11.799], [8.94, 2.442, 7.094], [2.239, 0.499, 6.38], [9.228, 8.556, 7.037], [8.087, 7.658, 6.267], [5.133, 6.892, 8.66], [8.111, 5.044, 6.67], [3.501, 2.99, 6.231], [4.367, 2.756, 9.264], [4.866, 2.257, 6.721], [10.264, 2.748, 10.863], [2.849, 6.98, 5.874], [5.703, 4.256, 11.523], [3.508, 9.333, 8.555], [3.264, 0.193, 7.661], [6.653, 6.576, 8.212], [2.259, 8.384, 8.092], [6.862, 8.029, 10.608], [0.836, 5.969, 11.461], [1.561, 3.777, 12.711], [4.335, 10.172, 11.454], [0.204, 7.961, 6.58], [2.364, 4.266, 10.104], [7.704, 2.309, 10.893], [5.783, 6.58, 12.582], [4.956, 8.941, 12.268], [1.191, 1.408, 13.668], [8.663, 4.085, 9.206], [6.977, 0.934, 10.338], [3.618, 9.715, 10.092], [8.936, 4.878, 11.581], [4.945, 5.624, 11.519], [1.88, 1.832, 9.544], [10.448, 3.432, 14.937], [9.102, 10.183, 6.785], [2.8, 1.732, 5.449], [9.939, 0.973, 9.014], [10.694, 7.954, 23.968], [5.442, 10.408, 20.792], [5.491, 2.398, 17.534], [7.194, 2.706, 23.97], [1.828, 4.847, 20.465], [1.947, 3.999, 24.342], [3.694, 1.231, 22.58], [3.876, 10.348, 18.734], [10.692, 9.205, 22.384], [3.694, 2.705, 23.968], [3.961, 2.1, 16.195], [10.655, 8.708, 20.224], [10.781, 10.107, 18.659], [7.196, 9.02, 20.164], [8.944, 1.56, 24.394], [3.694, 6.482, 22.582], [7.195, 6.481, 22.582], [8.942, 9.249, 24.342], [8.944, 5.368, 22.869], [4.756, 0.789, 15.109], [10.695, 6.483, 22.578], [1.943, 1.558, 24.392], [1.997, 0.886, 18.936], [6.865, 4.943, 18.589], [5.626, 2.78, 20.412], [10.486, 3.961, 20.05], [3.694, 7.955, 23.969], [5.443, 1.559, 24.394], [2.047, 10.329, 20.701], [7.577, 6.779, 15.037], [10.693, 1.232, 22.582], [10.396, 4.29, 18.06], [1.968, 6.811, 16.664], [5.444, 6.809, 24.394], [5.436, 6.569, 18.761], [7.193, 9.204, 22.386], [10.693, 3.956, 22.388], [8.807, 7.91, 20.249], [5.314, 1.216, 19.267], [9.215, 1.028, 19.044], [7.195, 7.954, 23.969], [3.764, 7.729, 18.533], [8.957, 5.12, 20.734], [5.44, 3.999, 24.343], [8.94, 4.001, 24.344], [9.279, 1.473, 17.072], [7.194, 1.232, 22.582], [5.417, 5.289, 20.706], [8.946, 6.808, 24.394], [5.444, 0.118, 22.869], [7.182, 0.281, 18.806], [0.503, 2.061, 19.643], [3.694, 3.955, 22.384], [3.801, 4.011, 20.275], [7.208, 4.083, 20.332], [1.942, 0.119, 22.867], [3.727, 5.122, 18.641], [5.444, 5.369, 22.87], [5.443, 9.249, 24.342], [8.942, 0.12, 22.869], [7.193, 3.954, 22.386], [2.057, 7.757, 20.412], [3.734, 8.936, 20.278], [1.942, 9.249, 24.34], [6.812, 8.074, 18.294], [8.585, 2.763, 19.778], [3.694, 9.203, 22.385], [10.694, 2.705, 23.97], [2.123, 6.541, 18.607], [1.943, 5.369, 22.87], [1.942, 6.808, 24.394], [0.303, 7.373, 18.696], [5.502, 5.939, 16.786], [3.362, 2.289, 19.425], [3.663, 5.95, 15.172], [2.313, 1.188, 16.95], [8.993, 10.381, 20.715], [7.57, 4.577, 13.958], [6.922, 10.033, 16.31], [5.269, 3.668, 15.242], [8.011, 4.014, 16.299], [8.782, 6.508, 17.518], [1.072, 9.302, 16.026], [2.67, 3.208, 14.934], [6.224, 4.178, 16.876], [4.551, 2.597, 13.026], [9.639, 3.226, 16.684], [1.512, 9.27, 13.456], [5.494, 7.882, 20.462]]}, "run_times": ["melt and quench of 2 cells with the learned potential PET-MAD, 64 runs (161 atoms): 2,061 to 5,702 s each on 4 vCPUs (AMD EPYC, Intel Xeon).", "r²SCAN relaxation, 128 runs (161 atoms): 118 to 1,322 s each on 16 vCPUs (AMD EPYC, Intel Xeon).", "HSE06 single point, 4 runs (161 atoms): 533 to 965 s each on 16 vCPUs (AMD EPYC, Intel Xeon)."]}